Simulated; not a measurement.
{"formula": "Mn5Sb", "space_group": "Cmmm", "property": "plasma frequency and Fermi velocity", "method": {"name": "r²SCAN", "program": "The DFT code and BoltzTraP2 26.3.1", "known_error": "In our tests on 28 metals, its plasma frequencies missed the measured ones by 13% in the median and were mostly too high, most of all in the magnets Fe and FeSn, at 1.7 and 2.6 times the measured."}, "notes": ["BoltzTraP2 interpolated the bands from 342 irreducible k-points. The sums over the Fermi surface are at 300 K, without spin–orbit coupling. The plasma frequency is Drude's, unscreened. All electrons are taken to have one mean free path λ, which isn't calculated. Correlations that make electrons heavier are left out.", "These are the figures of the magnetic order that is given, and can change much with that order.", "The remaining notes are on the crystal's structure and ground state.", "A non-collinear magnetic order, of which none was calculated, may be lower.", "r²SCAN can give a metal moments that are too large, or that the real one lacks, and can choose the wrong order.", "r²SCAN's large moments on Mn made several metals' volumes over 5% too large in our tests."], "caution": "The crystal's structure or ground state is in some doubt; see the notes after the results.", "values": {"plasma_frequency_eV": 3.46, "rms_fermi_velocity_1e5_m_per_s": 3.28, "resistivity_times_mean_free_path_1e-16_ohm_m2": 14.7, "lowest_plasma_frequency_eV": 2.47, "highest_plasma_frequency_eV": 3.92, "resistivity_times_mean_free_path_along_best_axis_1e-16_ohm_m2": 11.9, "resistivity_times_mean_free_path_along_worst_axis_1e-16_ohm_m2": 26.4, "spin_polarisation_of_current_percent": 11}, "structure": {"cell": {"a": 4.039, "b": 11.588, "c": 4.033}, "sites": [["Mn", "2a", 0, 0, 0], ["Mn", "4i", 0, 0.3272, 0], ["Mn", "4j", 0, 0.1745, 0.5], ["Sb", "2c", 0.5, 0, 0.5]], "relaxed_in": "r²SCAN", "starting_structure": "a calculated one from the Alexandria database"}, "ground_state": {"method": "r²SCAN", "program": "dft", "energy_above_hull_meV_per_atom": 34, "magnetic_order": "ferrimagnetic", "kind_of_order_is_decided_in_this_method": false}, "notes_on_the_results": {"notes": ["The plasma frequency is 3.92 eV along a, 3.80 along c and 2.47 along b, with a root mean square of 3.46.", "The resistivity times λ is 11.9 × 10⁻¹⁶ Ω m² along a, 12.3 along c and 26.4 along b, with a harmonic mean of 14.7.", "The mean plasma frequency is 2.58 eV for the majority spin and 2.30 eV for the minority spin, which add in squares. In these sums the two spins have 0.25 and 0.42 states per eV and atom, with root-mean-square velocities of 4.03 and 2.75 × 10⁵ m/s. With one relaxation time, the current's spin polarisation is 11%, in favour of the majority spin.", "The remaining notes are on the crystal's structure and ground state.", "The magnetic order is undecided, since most of the net moment is that of Mn spins, alone or in chains or layers, on which the other spins' couplings largely cancel, and no order was obtained that differs only in that these alternate.", "In its magnetic order, a distortion shifts atoms by up to 0.05 Å, which is averaged out in the structure that is given."]}, "run_times": {"this_property": ["r²SCAN single point with band energies, 3 runs (6 atoms, 864 k-points, spin-polarised): from 11 s (bands at 149 k-points) to 37 s (bands at 320 k-points) on 16 vCPUs, summing to 60 s.", "BoltzTraP2, band interpolation and Boltzmann transport, 2 runs (6 atoms, 11 bands): 5 s (149 irreducible k-points) and 5 s (342 irreducible k-points) on 4 vCPUs (AMD EPYC).", "Together these used 17 vCPU-minutes."]}}